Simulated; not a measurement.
{"formula": "C7H7LaN2O8", "space_group": "P-1", "property": "Seebeck coefficient against doping and temperature", "of": {"carriers": "holes"}, "method": {"name": "Boltzmann equation at a constant relaxation time, on r²SCAN's bands with spin–orbit coupling and without rVV10", "program": "The DFT code and BoltzTraP2 26.3.1", "known_error": "In our only tests with gaps over 1 eV in r²SCAN, on three oxides and TiCoSb, whose gaps reach 2.2 eV, it fell short of all 14 measured coefficients, typically by a third."}, "notes": ["BoltzTraP2 interpolated the bands from 50 k-points that symmetry leaves distinct, and misses further points near the edges by about 1 meV.", "Each mass is that of one parabolic band with as many holes and the same conductivity or Seebeck coefficient.", "The values without an axis are for grains of all orientations side by side. In so low a symmetry the axes are the conductivity's principal ones, which are found anew at each doping and temperature.", "While one sign of carrier conducts, the coefficient depends on how the relaxation time changes with energy, and not on its length. The second set of values has scattering in proportion to the density of states, which in doped crystals missed measurements by more, nearly always falling short, and sometimes had the wrong sign.", "Doping only moves the Fermi level in the static crystal's bands, which is crude at 10²¹ per cm³. Phonon drag and polarons are left out, and whether the crystal can be so doped or so heated isn't calculated.", "The remaining notes are on the crystal's structure and ground state.", "The gap in r²SCAN+rVV10 is typically 20 to 30% too narrow, by our tests."], "caution": "Some of these results are doubtful; see the notes after them.", "values": {"net_doping_per_cm3": [1e+18, 1e+19, 1e+20, 1e+21], "seebeck_coefficient_microvolt_per_K": {"300 K": [716, 517, 318, 112], "600 K": [782, 584, 386, 193], "900 K": [836, 638, 440, 248]}, "seebeck_coefficient_with_scattering_by_density_of_states_microvolt_per_K": {"300 K": [717, 518, 320, 128], "600 K": [817, 619, 422, 234], "900 K": [867, 669, 471, 277]}, "seebeck_coefficient_by_axis_microvolt_per_K": {"best conducting": {"300 K": [709, 510, 310, 99], "600 K": [752, 554, 355, 154], "900 K": [858, 660, 464, 282]}, "second": {"300 K": [725, 526, 328, 129], "600 K": [820, 621, 424, 236], "900 K": [806, 608, 407, 198]}, "third": {"300 K": [739, 541, 341, 133], "600 K": [808, 610, 412, 219], "900 K": [865, 667, 469, 275]}}, "conductivity_over_relaxation_time_1e18_per_ohm_m_s": {"300 K": [0.00088, 0.0088, 0.085, 0.65], "600 K": [0.0005, 0.005, 0.05, 0.43], "900 K": [0.00042, 0.0042, 0.042, 0.4]}, "conductivity_over_relaxation_time_by_axis_1e18_per_ohm_m_s": {"best conducting": {"300 K": [0.0016, 0.016, 0.16, 1.2], "600 K": [0.00081, 0.0081, 0.079, 0.65], "900 K": [0.00062, 0.0062, 0.061, 0.6]}, "second": {"300 K": [0.00084, 0.0084, 0.082, 0.63], "600 K": [0.00058, 0.0058, 0.058, 0.54], "900 K": [0.00054, 0.0054, 0.053, 0.48]}, "third": {"300 K": [0.00017, 0.0017, 0.017, 0.14], "600 K": [0.00012, 0.0012, 0.012, 0.11], "900 K": [0.00011, 0.0011, 0.011, 0.11]}}, "fermi_level_below_the_valence_band_top_eV": {"300 K": [-0.19, -0.13, -0.07, 0.0], "600 K": [-0.41, -0.29, -0.17, -0.04], "900 K": [-0.63, -0.46, -0.28, -0.09]}, "conductivity_mass_in_electron_masses": {"300 K": [32, 32, 33, 44], "600 K": [56, 56, 57, 65], "900 K": [67, 67, 67, 71]}, "seebeck_mass_in_electron_masses": {"300 K": [5.6, 5.6, 5.5, 4.1], "600 K": [4.7, 4.7, 4.7, 4.5], "900 K": [4.7, 4.8, 4.8, 4.8]}, "highest_power_factor_over_relaxation_time_1e10_W_per_m_K2_s": {"300 K": 1.2, "600 K": 1.6, "900 K": 2.4}, "doping_at_that_power_factor_per_cm3": {"300 K": 4e+20, "600 K": 1e+21, "900 K": 1e+21}, "seebeck_coefficient_at_that_power_factor_microvolt_per_K": {"300 K": 203, "600 K": 193, "900 K": 248}, "gap_of_these_bands_eV": 3.15}, "structure": {"cell": {"a": 7.861, "b": 8.631, "c": 8.721, "alpha": 115.24, "beta": 99.72, "gamma": 97.32}, "sites": [["La", "2i", 0.1624, 0.4206, 0.1781], ["C", "2i", 0.0716, 0.9938, 0.07], ["C", "2i", 0.1127, 0.3463, 0.7526], ["C", "2i", 0.2298, 0.2216, 0.7465], ["C", "2i", 0.2436, 0.09, 0.5899], ["C", "2i", 0.4194, 0.1288, 0.8985], ["C", "2i", 0.4324, -0.0043, 0.7414], ["C", "2i", 0.4412, 0.5263, 0.5659], ["O", "2i", 0.0119, 0.3264, 0.6159], ["O", "2i", 0.0547, 0.8492, 0.0749], ["O", "2i", 0.078, 0.7057, 0.7104], ["O", "2i", 0.1172, 0.4672, 0.9031], ["O", "2i", 0.1921, 0.1275, 0.1672], ["O", "2i", 0.2851, 0.529, 0.5049], ["O", "2i", 0.2968, 0.7315, 0.2505], ["O", "2i", 0.4913, 0.4375, 0.2794], ["N", "2i", 0.3155, 0.2388, 0.9009], ["N", "2i", 0.3431, 0.9755, 0.588], ["H", "2i", 0.0229, 0.7182, 0.6084], ["H", "2i", 0.1614, 0.6338, 0.6626], ["H", "2i", 0.1728, 0.076, 0.4648], ["H", "2i", 0.2243, 0.7801, 0.187], ["H", "2i", 0.3213, 0.817, 0.3769], ["H", "2i", 0.4938, 0.1483, 0.0242], ["H", "2i", 0.4816, 0.0936, 0.2596]], "relaxed_in": "r²SCAN+rVV10", "starting_structure": "a measured one from the Crystallography Open Database"}, "ground_state": {"method": "r²SCAN+rVV10", "program": "dft", "energy_above_hull_meV_per_atom": 149, "magnetic_order": "none"}, "notes_on_the_results": {"notes": ["The holes are so heavy that they may hop rather than move in bands, which the calculation assumes.", "The bands have a gap of 3.15 eV, against a gap of 3.15 eV without spin–orbit coupling. r²SCAN puts empty f bands too low and filled ones too high, so these results would be unreliable if the narrow f bands of La lay near a band edge, which this calculation doesn't tell.", "Within 0.3 eV of their top, the valence bands have maxima at the zone-boundary point k = (0.5, −0.5, 0) (one valley), at Γ (one valley, 0.08 eV lower) and at the zone-boundary point k = (0.5, 0, 0) (one valley, 0.18 eV lower). Here k is in the reciprocal axes of the conventional cell. Valleys with a barrier of under 15 meV between them count as one.", "The highest power factor is sought among the dopings of 10¹⁷ to 10²¹ per cm³ that give the coefficient the carriers' own sign, and leave the Fermi level within 0.5 eV of the gap. At 600 and 900 K it is still rising at one of those limits."]}, "run_times": {"this_property": ["r²SCAN single point, 2 runs (50 atoms): 10 s (3×3×3 k-mesh) and 31 s (96 k-points) on 16 vCPUs (AMD EPYC).", "r²SCAN single point with band energies, 2 runs (50 atoms, 3×3×3 k-mesh): 21 s (bands at 52 k-points) and 30 s (bands at 93 k-points) on 16 vCPUs (AMD EPYC).", "r²SCAN+SOC single point with band energies, 2 runs (50 atoms, 3×3×3 k-mesh): 73 s (bands at 50 k-points) and 88 s (bands at 40 k-points) on 16 vCPUs (Intel Xeon).", "BoltzTraP2, band interpolation and Boltzmann transport (50 atoms, 20 bands, 50 irreducible k-points): 7 s on 4 vCPUs (Intel Xeon).", "BoltzTraP2, band interpolation and search for valleys (50 atoms, 20 bands, 50 irreducible k-points): 3 s on 4 vCPUs (Intel Xeon).", "Together these used 68 vCPU-minutes."]}}